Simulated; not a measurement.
{"formula": "LaCrO4(OH)", "space_group": "P2_1/c", "property": "electric field gradients and quadrupole couplings", "method": {"name": "r²SCAN", "program": "dft", "known_error": "In our tests on 74 crystals, 83 quadrupole couplings of various elements lay typically 10% from the measured ones, and within 25% four times in five, though small ones can be far off."}, "notes": ["The gradients are for atoms at rest. Vzz is the tensor's principal value of largest size. A coupling is the size of eQVzz/h, for the isotope's tabulated quadrupole moment Q (Stone, IAEA, INDC(NDS)-0833, 2021). A site's number counts its element's sites in the structure's order.", "Our tests had no ²H. Where water or a CH₃, NH₃ or NH₄ group turns, a measured coupling is an average, and can be far smaller.", "The remaining notes are on the crystal's structure and ground state.", "In a chromate or an alkali metal's vanadate, the gap in r²SCAN can be too wide, as four were by 15 to 23% in our tests."], "caution": "Some of these results are doubtful; see the notes after them.", "structure": {"cell": {"a": 4.729, "b": 13.181, "c": 7.228, "beta": 111.58}, "sites": [["La", "4e", 0.1664, 0.058, 0.2999], ["Cr", "4e", 0.4092, 0.1478, 0.8823], ["O", "4e", 0.1834, 0.0692, 0.9482], ["O", "4e", 0.2302, 0.5812, 0.0515], ["O", "4e", 0.2505, 0.2417, 0.3198], ["O", "4e", 0.2752, 0.6615, 0.4319], ["O", "4e", 0.472, 0.0962, 0.6943], ["H", "4e", 0.2176, 0.6486, -0.0043]], "relaxed_in": "r²SCAN", "starting_structure": "a measured one from the Crystallography Open Database"}, "values": {"sites": {"La": {"Vzz_1e21_V_per_m2": -6.1, "asymmetry": 0.82, "Vzz_axis": "at 41° to its shortest bond (to O)", "isotope": "139La", "quadrupole_coupling_size_MHz": 30.4, "highest_NQR_line_MHz": 6.03}, "Cr": {"Vzz_1e21_V_per_m2": 0.96, "asymmetry": 0.91, "isotope": "53Cr", "quadrupole_coupling_size_MHz": 3.47, "highest_NQR_line_MHz": 1.96}, "O1": {"Vzz_1e21_V_per_m2": 4.14, "asymmetry": 0.42, "isotope": "17O", "quadrupole_coupling_size_MHz": 2.56, "highest_NQR_line_MHz": 0.744}, "O2": {"Vzz_1e21_V_per_m2": 11.9, "asymmetry": 0.16, "isotope": "17O", "quadrupole_coupling_size_MHz": 7.39, "highest_NQR_line_MHz": 2.21}, "O3": {"Vzz_1e21_V_per_m2": 3.53, "asymmetry": 0.58, "isotope": "17O", "quadrupole_coupling_size_MHz": 2.19, "highest_NQR_line_MHz": 0.62}, "O4": {"Vzz_1e21_V_per_m2": 2.84, "asymmetry": 0.74, "isotope": "17O", "quadrupole_coupling_size_MHz": 1.76, "highest_NQR_line_MHz": 0.485}, "O5": {"Vzz_1e21_V_per_m2": 3.56, "asymmetry": 0.29, "isotope": "17O", "quadrupole_coupling_size_MHz": 2.2, "highest_NQR_line_MHz": 0.65}, "H": {"Vzz_1e21_V_per_m2": 4.25, "asymmetry": 0.02, "isotope": "2H", "quadrupole_coupling_size_MHz": 0.294, "highest_NQR_line_MHz": 0.222}}}, "ground_state": {"method": "r²SCAN", "program": "dft", "energy_above_hull_meV_per_atom": 0, "magnetic_order": "none"}, "notes_on_the_results": {"notes": ["Where the asymmetry is near 1, Vzz's sign and axis say little."]}, "run_times": {"this_property": ["r²SCAN single point with electric field gradients (32 atoms, 96 k-points): 25 s on 16 vCPUs (AMD EPYC)."]}}